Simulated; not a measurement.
{"formula": "LiTlInCl6", "space_group": "P312", "property": "band gap", "method": {"name": "HSE06, without phonons or spin–orbit coupling", "program": "dft", "known_error": "We have no test on such magnets, and in our tests on 44 magnetic insulators of 3d metals HSE06 missed the measured gap by 0.7 eV on average."}, "notes": ["Whether the gap is direct is judged in the zone of the magnetic cell, which is twice as large as the crystal's primitive cell and folds its bands.", "Spin–orbit coupling, which is left out, may narrow or close this gap.", "In our tests on 202 insulators with thallium, it took 0.15 eV off the gap in the median, and up to 1.0.", "HSE06 with spin–orbit coupling isn't set up here for magnets.", "The remaining notes are on the crystal's structure and ground state.", "Without a U, r²SCAN+rVV10 can turn an insulating oxide or halide with moments into a metal.", "r²SCAN+rVV10 can give a metal moments that are too large, or that the real one lacks, and can choose the wrong order."], "caution": "The crystal's structure or ground state is in some doubt; see the notes after the results.", "values": {"band_gap_eV": 0.54, "gap_type": "indirect", "least_direct_gap_eV": 0.82, "band_gap_with_spin_orbit_eV": null, "sizes_of_the_largest_moments_within_atomic_spheres_μB": {"Tl": 0.28}}, "structure": {"cell": {"a": 6.5, "c": 6.048}, "sites": [["Li", "1a", 0, 0, 0], ["Tl", "1d", "1/3", "2/3", 0.5], ["In", "1e", "2/3", "1/3", 0], ["Cl", "6l", 0.3333, 0.0253, 0.2342]], "relaxed_in": "r²SCAN+rVV10", "starting_structure": "a calculated one from the Alexandria database"}, "ground_state": {"method": "r²SCAN+rVV10", "program": "dft", "energy_above_hull_meV_per_atom": 68, "band_gap_eV": 0.0, "band_gap_with_spin_orbit_eV": 0.0, "magnetic_order": "antiferromagnetic"}, "notes_on_the_results": {"notes": ["The structure was relaxed as a metal's, since r²SCAN+rVV10 leaves it no gap.", "The remaining notes are on the crystal's structure and ground state.", "By the formula's charges, its Tl has a partly filled s shell, so in the real crystal those ions may split into two valences, and have no moments. In our tests the lowest forms of BaBiO₃, SrBiO₃ and BiO₂ had two Bi sites and no moments."]}, "run_times": {"this_property": ["HSE06 single point with band energies, 4 runs (18 atoms, 48 k-points, spin-polarised): from 75 s (bands at 3 k-points) to 4.1 min (bands at 4 k-points) on 16 vCPUs, summing to 11 min."]}}